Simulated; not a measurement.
{"formula": "MnTaS4", "space_group": "P2/m", "property": "one free layer's structure and bands, and the energy to peel it off the crystal", "method": {"name": "r²SCAN+rVV10", "program": "dft", "known_error": "Layers with moments or a Hubbard U are all but untested against measurement, and in our tests of r²SCAN+rVV10 on others its exfoliation energies lay within the wide scatter of measurements for three crystals and 35% under the one measurement for a fourth, and of gapless layers only graphene has been compared, whose work function it put 0.3 eV too low."}, "notes": ["The layer's values leave out spin–orbit coupling.", "The free layer keeps the order of spins that it has within the crystal, and no other was tried.", "r²SCAN can give a metal moments that the real one lacks, so the layer's may be false, and so may the bands that it has with them.", "The shortest contact between the crystal's layers is S–S.", "The layer was relaxed with about 14 Å of vacuum between its images, keeping its symmetry, and wasn't tested for distortions or unstable vibrations. Its cell is converged to about 0.3% by its stress, with any steps made between relaxations in fixed cells.", "The space group and the ground state are the bulk crystal's, as are the sizes of the errors in the later notes, though their warnings about the method hold for the layer too.", "The remaining notes are on the crystal's structure and ground state.", "Without a U, r²SCAN+rVV10 can turn an insulating sulfide or selenide with moments into a metal, as r²SCAN did GaV₄S₈ in our tests, though most such metals had no gap in HSE06 either.", "r²SCAN+rVV10 can give a metal moments that are too large, or that the real one lacks, and can choose the wrong order."], "caution": "Some of these results are doubtful; see the notes after them.", "structure": {"free_layer": {"layer_group_in_its_standard_setting": "p2/m11", "cell": {"a": 3.449, "b": 5.931, "gamma": 90.0}, "columns": ["element", "x", "y", "height_Å", "moment_within_its_sphere_μB"], "atoms": [["Mn", 0.0, 0.0, 0.0, 3.55], ["Ta", 0.5, 0.5, 0.0, 0.13], ["S", 0.0, 0.3263, -1.424, -0.04], ["S", 0.5, 0.8319, -1.389, -0.04], ["S", 0.5, 0.1681, 1.389, -0.04], ["S", 0.0, 0.6737, 1.424, -0.04]], "relaxed_in": "r²SCAN+rVV10"}, "bulk_crystal": {"cell": {"a": 5.931, "b": 3.449, "c": 6.177, "beta": 108.23}, "sites": [["Mn", "1a", 0, 0, 0], ["Ta", "1e", 0.5, 0.5, 0], ["S", "2m", 0.2462, 0, 0.7577], ["S", "2n", 0.2453, 0.5, 0.237]], "relaxed_in": "r²SCAN+rVV10", "starting_structure": "a calculated one from the Alexandria database"}}, "values": {"exfoliation_energy_meV_per_Å2": 19.8, "exfoliation_energy_meV_per_atom": 68, "exfoliation_energy_from_a_better_stacking_meV_per_Å2": 21.5, "layer_band_gap_eV": 0.0, "layer_states_at_fermi_level_per_eV_per_atom": 0.32, "layer_work_function_eV": 5.64, "layer_magnetic_order": "ferromagnetic", "layer_net_moment_μB_per_formula_unit": 3.87, "layer_thickness_between_outermost_nuclei_Å": 2.85, "layer_strain_when_freed_percent": 0.0, "layer_spacing_in_the_crystal_Å": 5.87, "shortest_contact_between_layers_Å": 3.58}, "ground_state": {"method": "r²SCAN+rVV10", "program": "dft", "energy_above_hull_meV_per_atom": 31, "magnetic_order": "ferromagnetic"}, "notes_on_the_results": {"notes": ["By an estimate from runs of rigid layers, the crystal would gain 1.7 meV/Å² by sliding its layers to another stacking."]}, "run_times": {"this_property": ["r²SCAN+rVV10 single point, 11 runs (6 atoms, spin-polarised): from 14 s (160 k-points, cell with vacuum) to 48 s (1,920 k-points) on 16 vCPUs (AMD EPYC), summing to 5.6 min.", "r²SCAN+rVV10 relaxation in a fixed cell, 3 runs (6 atoms, 160 k-points, spin-polarised, cell with vacuum, 4 steps): 15 to 18 s each on 16 vCPUs (AMD EPYC), summing to 49 s.", "r²SCAN+rVV10 single point with band energies, 2 runs (6 atoms, 160 k-points, spin-polarised, cell with vacuum): 15 s (bands at 12 k-points) and 25 s (bands at 170 k-points) on 16 vCPUs (AMD EPYC).", "Together these used 1.9 vCPU-hours."]}}